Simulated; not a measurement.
{"formula": "Hf2NiZn3", "space_group": "Pmm2", "property": "orbital make-up of the electronic states", "method": {"name": "r²SCAN, with Löwdin's projections of the states", "program": "our DFT code", "known_error": "In our tests on 61 crystals, our DFT code and VASP agreed within 0.05 eV on a centre and 1 point on a share nine times in ten, but another choice of orbitals often changes a share by 10 to 60% of itself, and typically moves a centre by 0.1 eV, or by 0.3 for an early metal's d and 0.7 for a metal's p."}, "notes": ["Our DFT code projects the states on free atoms' orbitals, made orthogonal by Löwdin's method, and our own script averages over energy, so counts and shares are approximate.", "A shell's centre is the mean energy of the middle 80% of its filled states, over all its element's atoms, and its marks are the means around their 10% and 90% points. Its count includes its share of the bonds, so a formally empty shell has one too.", "In our tests against measurement (in arXiv:1505.05245 and arXiv:2007.11150), r²SCAN put the d states of Zn and Cd 1.6 to 3.2 eV too high.", "Energies are from the Fermi level, and states are counted down to −12 eV, or −17 for Hf 5d and Zn 3d. A shell may have gaps between its marks, so its centre is a mean and needn't be a level. Weight in a distant band can pull a mark far out, and the centre too.", "Densities of states are of both spins, and are converged to about 5%, except beside narrow peaks and in dips. Those at the Fermi level are averaged over about 0.1 eV, so beside a steep edge they take in its tail.", "The rest of the states lies in shells that aren't named, such as most elements' outer s, or in no orbital, as between the atoms. Most metals' empty p shells aren't projected on, so their neighbours' counts and shares take in part of that weight.", "These states are calculated without spin–orbit coupling, which would split Hf 5d."], "structure": {"cell": {"a": 3.099, "b": 4.213, "c": 7.314}, "sites": [["Hf", "1a", 0, 0, 0], ["Hf", "1b", 0, 0.5, 0.4514], ["Ni", "1c", 0.5, 0, 0.3097], ["Zn", "1c", 0.5, 0, 0.6418], ["Zn", "1d", 0.5, 0.5, 0.1374], ["Zn", "1d", 0.5, 0.5, 0.8036]], "relaxed_in": "r²SCAN", "starting_structure": "a calculated one from the Alexandria database"}, "values": {"filled_shells": {"Hf 5d": {"electrons_per_atom": 3.5, "centre_eV": -2.26, "lower_mark_eV": -5.9, "upper_mark_eV": -0.3}, "Ni 3d": {"electrons_per_atom": 8.8, "centre_eV": -2.15, "lower_mark_eV": -3.1, "upper_mark_eV": -1.1}, "Zn 3d": {"electrons_per_atom": 9.9, "centre_eV": -7.42, "lower_mark_eV": -7.9, "upper_mark_eV": -6.9}}, "states_at_the_fermi_level_per_eV_per_atom": 0.73, "mean_states_per_eV_per_atom_in_ranges_from_the_fermi_level": {"−1.5 to 0 eV": 0.66, "−0.3 to 0 eV": 0.7, "0 to 0.3 eV": 0.67, "0 to 1.5 eV": 0.46}, "shares_at_the_fermi_level_percent": {"Hf 5d": 60, "Ni 3d": 17, "Zn 3d": 2, "the rest": 22}, "states_at_the_fermi_level_per_eV_per_atom_of_its_element": {"Hf 5d": 1.32, "Ni 3d": 0.73, "Zn 3d": 0.024}}, "ground_state": {"method": "r²SCAN", "program": "our DFT code", "energy_above_hull_meV_per_atom": 63, "magnetic_order": "none"}, "notes_on_the_results": {"notes": ["Within 1.5 eV of the Fermi level the density of states, per eV and atom and averaged over about 0.1 eV, is highest (0.79) at the lower end of that range. Within 1.5 eV of the Fermi level it is lowest (0.27) at +1.25 eV."]}, "run_times": {"this_property": ["Our DFT code, r²SCAN single point with density of states (6 atoms, 495 k-points, 3,024-point k-mesh for the density of states): 58 s on 16 vCPUs (Intel Xeon)."]}}